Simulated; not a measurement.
{"formula": "La9In3N2", "space_group": "P-3m1", "property": "relaxed structure and formation energy", "method": {"name": "r²SCAN", "program": "dft", "known_error": "On alloys and other crystals with few anions or none in our tests, it missed measured formation enthalpies by 0.05 eV per atom and volumes by 1.5% on average. Its competing phases and elements may have used any of our builds. Put on one zero, their energies agreed within 0.13 meV per atom in nine of ten, but about one magnetic run in fifty ended in another state."}, "notes": ["A learned potential took the relaxation's first steps, and DFT finished it. No distortion of lower symmetry was looked for, except any that an order of spins or orbitals brings, so the crystal may be unstable against one.", "The hull is built from a list of measured and predicted phases of these elements, in the same method. Most of those were relaxed by a learned potential and then loosely by DFT, which in a few left the potential's cell as it was.", "The states at the Fermi level are averaged over about 0.1 eV.", "A label such as La1 counts that element's sites, in the structure's order.", "The formation energy is relative to double hcp La, tetragonal In and N₂ molecules.", "Our list of phases has no other structure of this formula, so none was compared."], "caution": "Some of these results are doubtful; see the notes after them.", "values": {"formation_energy_eV_per_atom": -0.82, "energy_above_hull_meV_per_atom": 34, "cohesive_energy_eV_per_atom": 4.55, "band_gap_eV": 0.0, "states_at_fermi_level_per_eV_per_atom": 0.64, "unenhanced_sommerfeld_coefficient_mJ_per_K2_per_mol_of_atoms": 1.52, "density_g_per_cm3": 6.64, "volume_Å3_per_atom": 28.99, "magnetic_order": "ferromagnetic", "kind_of_order_is_decided_in_this_method": false, "net_moment_μB_per_formula_unit": 1.62, "dimensions_of_bonding": 3, "is_polar": false, "nearest_neighbours_Å": {"La–N": 2.46, "La–In": 3.63}, "neighbours": {"La1": "2 N at 2.59 Å (180° apart), 8 La (4 at 3.57 and 4 at 3.63 Å) and 4 In at 3.63 Å", "La2": "1 N at 2.46 Å, 8 La at 3.52 to 3.75 Å and 4 In at 3.63 Å", "In1": "12 La at 3.63 Å [cuboctahedron]", "In2": "12 La at 3.63 Å [cuboctahedron]", "N": "6 La (3 at 2.46 and 3 at 2.59 Å) [NLa₆ octahedron]"}, "lowest_mixture_of_other_formulas": [{"formula": "La3InN", "space_group": "Pm-3m", "share_of_atoms": 0.714, "formation_energy_eV_per_atom": -1.038, "structure_is_from": "the Materials Project"}, {"formula": "La3In", "space_group": "P6_3/mmc", "share_of_atoms": 0.286, "formation_energy_eV_per_atom": -0.392, "structure_is_by_analogy": true}], "energy_above_that_mixture_meV_per_atom": 34}, "structure": {"cell": {"a": 7.26, "c": 8.89}, "sites": [["La", "3e", 0.5, 0, 0], ["La", "6i", 0.1718, 0.8282, 0.3278], ["In", "1a", 0, 0, 0], ["In", "2d", "1/3", "2/3", 0.6662], ["N", "2d", "1/3", "2/3", 0.1715]], "relaxed_in": "r²SCAN", "before_relaxation": {"source": "a calculated one from the Alexandria database", "space_group": "P-3m1", "cell": {"a": 7.263, "c": 8.89}, "sites": [["La", "3e", 0.5, 0, 0], ["La", "6i", 0.172, 0.828, 0.3274], ["In", "1a", 0, 0, 0], ["In", "2d", "1/3", "2/3", 0.6661], ["N", "2d", "1/3", "2/3", 0.1714]]}}, "notes_on_the_results": {"notes": ["The La₃In in the mixture lies 6 meV per atom below a measured form, which is in space group Pm-3m (COD 1538828).", "The relaxed crystal is itself among the listed phases, one from Alexandria.", "The magnetic order is undecided, since a rougher run with opposed spins, which are slight within the atomic spheres, ended near or below parallel spins and wasn't followed up. DFT often gives a metal weak moments that the real one lacks, so this one's may not be real."]}, "run_times": {"relaxation_and_ground_state": ["The learned potential PET-MAD, first guess at the structure, which DFT may not use (14 atoms): 15 s on 4 vCPUs (AMD EPYC).", "r²SCAN single point, 5 runs (14 atoms): from 14 s (100 k-points, light settings) to 68 s (100 k-points, spin-polarised, light settings) on 4 vCPUs (AMD EPYC), summing to 3.0 min.", "r²SCAN single point, 7 runs: from 14 s (14 atoms, 288 k-points) to 88 s (14 atoms, 100 k-points, spin-polarised, light settings) on 16 vCPUs (AMD EPYC), summing to 3.9 min.", "r²SCAN relaxation, 2 runs (14 atoms, 5×5×5 k-mesh, 4 steps): 14 s and 26 s (spin-polarised) on 16 vCPUs (AMD EPYC).", "r²SCAN single point with band energies (14 atoms, 288 k-points, bands at 74 k-points, spin-polarised): 63 s on 16 vCPUs (AMD EPYC).", "Together these used 1.7 vCPU-hours."]}}